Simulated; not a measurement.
{"formula": "SrYCuTeS2", "space_group": "Cmcm", "property": "orbital make-up of the electronic states", "method": {"name": "r²SCAN+rVV10, with Löwdin's projections of the states", "program": "our DFT code", "known_error": "In our tests on 61 crystals, our DFT code and VASP agreed within 0.05 eV on a centre and 1 point on a share nine times in ten, but another choice of orbitals often changes a share by 10 to 60% of itself, and typically moves a centre by 0.1 eV, or by 0.3 for an early metal's d and 0.7 for a metal's p."}, "notes": ["Our DFT code projects the states on free atoms' orbitals, made orthogonal by Löwdin's method, and our own script averages over energy, so counts and shares are approximate.", "A shell's centre is the mean energy of the middle 80% of its filled states, over all its element's atoms, and its marks are the means around their 10% and 90% points. Its count includes its share of the bonds, so a formally empty shell has one too.", "Energies are from the valence-band top, and states are counted down to −12 eV, or −17 for Y 4d, Te 5s, Te 5p and S 3p. A shell may have gaps between its marks, so its centre is a mean and needn't be a level. Weight in a distant band can pull a mark far out, and the centre too.", "The shares of the highest filled and the lowest empty state are means over any states that are degenerate with them. Those within 0.3 eV can differ, since a flatter band nearby can outweigh that state.", "The rest of the states lies in shells that aren't named, such as most elements' outer s, or in no orbital, as between the atoms. Most metals' empty p shells aren't projected on, so their neighbours' counts and shares take in part of that weight.", "The empty d shell of Sr is projected on for the shares, and not for the counts.", "The d shells of Sr and Y are wide enough to take in part of the neighbours' states, so their weight in the filled states can be too high.", "These states are calculated without spin–orbit coupling, which would split Te 5p.", "The remaining notes are on the crystal's structure and ground state.", "r²SCAN+rVV10 puts Cu's and Ag's filled d levels too high, so such a compound's gap is typically 0.6 to 1.1 eV too narrow, and can close."], "values": {"filled_shells": {"Y 4d": {"electrons_per_atom": 1.9, "centre_eV": null, "lower_mark_eV": null, "upper_mark_eV": -1.4}, "Cu 3d": {"electrons_per_atom": 9.8, "centre_eV": -2.42, "lower_mark_eV": -3.8, "upper_mark_eV": -1.1}, "Te 5s": {"electrons_per_atom": 1.7, "centre_eV": -11.31, "lower_mark_eV": -11.6, "upper_mark_eV": -9.4}, "Te 5p": {"electrons_per_atom": 4.9, "centre_eV": -2.81, "lower_mark_eV": -4.7, "upper_mark_eV": -0.8}, "S 3p": {"electrons_per_atom": 5.0, "centre_eV": -3.34, "lower_mark_eV": -4.6, "upper_mark_eV": -1.4}}, "shares_within_0.3_eV_of_the_valence_band_top_percent": {"Te 5p": 55, "Cu 3d": 25, "S 3p": 10, "Sr 4d": 4, "Y 4d": 2, "the rest": 3}, "shares_within_0.3_eV_of_the_conduction_band_bottom_percent": {"Y 4d": 57, "Sr 4d": 29, "S 3p": 4, "Cu 3d": 3, "Te 5p": 1, "the rest": 6}, "shares_of_the_highest_filled_state_percent": {"Te 5p": 58, "Cu 3d": 22, "S 3p": 14, "Sr 4d": 4, "the rest": 2}, "shares_of_the_lowest_empty_state_percent": {"Y 4d": 55, "Sr 4d": 31, "Cu 3d": 5, "S 3p": 2, "Te 5p": 1, "the rest": 6}}, "structure": {"cell": {"a": 4.014, "b": 13.889, "c": 10.936}, "sites": [["Sr", "4c", 0, 0.2136, 0.25], ["Y", "4a", 0, 0, 0], ["Cu", "4c", 0, 0.5209, 0.25], ["Te", "4c", 0, 0.9007, 0.25], ["S", "8f", 0, 0.3796, 0.5799]], "relaxed_in": "r²SCAN+rVV10", "starting_structure": "a calculated one from the Open Quantum Materials Database"}, "ground_state": {"method": "r²SCAN+rVV10", "program": "our DFT code", "energy_above_hull_meV_per_atom": 67, "magnetic_order": "none"}, "notes_on_the_results": {"notes": ["Part of Y 4d lies far down, among the s bands, which pull its lower mark down to −11.4 eV, and can pull its centre too, which comes out at −3.92 eV, so neither is given as a value."]}, "run_times": {"this_property": ["Our DFT code, r²SCAN+rVV10 single point with density of states, 2 runs (12 atoms, 192 k-points, 1,125-point k-mesh for the density of states): 37 to 42 s each on 16 vCPUs (AMD EPYC).", "Of these, the runs added for the analysis of the shells (methods run: r²SCAN+rVV10) used 9.9 vCPU-minutes.", "Of these, the runs added for the analysis of the band edges (methods run: r²SCAN+rVV10) used 11 vCPU-minutes.", "A calculation may also rest on runs that weren't added for it."]}}